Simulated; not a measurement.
{"formula": "KGdCdTe3", "space_group": "Cmcm", "property": "band gap", "method": {"name": "HSE06, without phonons or spin–orbit coupling, but for the values that name the coupling", "program": "dft", "known_error": "In our tests on 150 semiconductors to which it gave 1 to 4 eV, HSE06 missed the measured gap by 0.3 eV on average, and was up to about 1 eV too narrow in ionic ones."}, "notes": ["Whether the gap is direct is judged in the zone of the magnetic cell, which is twice as large as the crystal's primitive cell and folds its bands.", "That is with the moments along c, and is only an estimate, since a magnet's band edges may be other states in the two methods.", "The remaining notes are on the crystal's structure and ground state.", "r²SCAN+rVV10 can choose the wrong magnetic order, or give one to a crystal that really has none."], "caution": "The crystal's structure or ground state is in some doubt; see the notes after the results.", "structure": {"cell": {"a": 4.486, "b": 15.489, "c": 11.783}, "sites": [["K", "4c", 0, 0.2451, 0.25], ["Gd", "4a", 0, 0, 0], ["Cd", "4c", 0, 0.5357, 0.25], ["Te", "4c", 0, 0.9221, 0.25], ["Te", "8f", 0, 0.365, 0.5527]], "relaxed_in": "r²SCAN+rVV10", "starting_structure": "a calculated one from the Alexandria database"}, "values": {"band_gap_eV": 2.18, "gap_type": "indirect", "least_direct_gap_eV": 2.26, "band_gap_with_spin_orbit_eV": 1.82}, "ground_state": {"method": "r²SCAN+rVV10", "program": "dft", "energy_above_hull_meV_per_atom": 18, "band_gap_eV": 1.79, "band_gap_with_spin_orbit_eV": 1.43, "magnetic_order": "antiferromagnetic"}, "notes_on_the_results": {"notes": ["The gap with spin–orbit coupling is HSE06's, less the 0.36 eV that the coupling takes from the gap in r²SCAN+rVV10 on this structure.", "The remaining notes are on the crystal's structure and ground state.", "The ground state's band edges weren't searched for again with spin–orbit coupling, so its gap with that may be too wide."]}, "run_times": {"this_property": ["HSE06 single point with band energies (24 atoms, 12 k-points, bands at 7 k-points, spin-polarised): 2.1 min on 32 vCPUs (Intel Xeon).", "PBEsol+U single point (24 atoms, 4 k-points, spin-polarised): 42 s on 4 vCPUs (Intel Xeon).", "HSE06 single point (24 atoms, 12 k-points, spin-polarised): 62 s on 32 vCPUs (Intel Xeon).", "Together these used 1.7 vCPU-hours."]}}